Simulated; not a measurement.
{"formula": "RbCoAsO4", "space_group": "R-3", "property": "altermagnetism and spin splitting", "method": {"name": "r²SCAN+U (U = 2.3 eV on Co)", "program": "dft", "known_error": "Its classing of a given order agreed with a second analysis for all 137 antiferromagnets in our tests, so it is as sure as the calculated order and structure."}, "notes": ["The remaining notes are on the crystal's structure and ground state.", "In our tests on oxides, the gap in r²SCAN with a U missed measured ones by 0.5 eV on average, and was about as often too wide as too narrow.", "r²SCAN+U can choose the wrong magnetic order, or give one to a crystal that really has none."], "structure": {"cell": {"a": 5.077, "c": 29.722}, "sites": [["Rb", "6c", 0, 0, 0.2107], ["Co", "6c", 0, 0, 0.3353], ["As", "6c", 0, 0, 0.0585], ["O", "6c", 0, 0, 0.1148], ["O", "18f", 0.0062, 0.3235, 0.9596]], "relaxed_in": "r²SCAN+U (U = 2.3 eV on Co)", "starting_structure": "a guess, made by putting other elements into another crystal's structure, and relaxing or resizing it with learned potentials"}, "values": {"is_altermagnet": false, "largest_spin_moment_within_a_sphere_μB": 2.62}, "ground_state": {"method": "r²SCAN+U", "program": "dft", "energy_above_hull_meV_per_atom": 0, "magnetic_order": "antiferromagnetic"}, "notes_on_the_results": {"notes": ["In the calculated order, spins are opposed in 1/3 of the Co–Co pairs at 2.93 Å. The real crystal's pattern can be another.", "It isn't an altermagnet, since a translation takes one spin's atoms to the other's, which makes the two spins' bands the same at every k-point. None of the orders that were searched is one."]}}